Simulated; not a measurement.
{"formula": "PtAu5Zn6", "space_group": "Immm", "property": "relaxed structure and formation energy", "method": {"name": "r²SCAN", "program": "dft", "known_error": "On alloys and other crystals with few anions or none in our tests, it missed measured formation enthalpies by 0.05 eV per atom and volumes by 1.5% on average. Its competing phases and elements may have used any of our builds. Put on one zero, their energies agreed within 0.13 meV per atom in nine of ten, but about one magnetic run in fifty ended in another state."}, "notes": ["A learned potential took the relaxation's first steps, and DFT finished it. No distortion of lower symmetry was looked for, except any that an order of spins or orbitals brings, so the crystal may be unstable against one.", "The values with spin–orbit coupling rest on a further run, with no atom moved. All the others leave it out.", "The hull is built from a list of measured and predicted phases of these elements, in the same method. Most of those were relaxed by a learned potential and then loosely by DFT, which in a few left the potential's cell as it was.", "In our tests the cohesive energies of 22 transition metals missed by 0.4 eV per atom on average, and a compound carries its elements' errors in proportion.", "The states at the Fermi level are averaged over about 0.1 eV.", "A label such as Au1 counts that element's sites, in the structure's order.", "The formation energy is relative to fcc Pt, fcc Au and hcp Zn.", "Our list of phases has no other structure of this formula, so none was compared."], "structure": {"cell": {"a": 4.479, "b": 6.124, "c": 13.46}, "sites": [["Pt", "2a", 0, 0, 0], ["Au", "2d", 0.5, 0, 0.5], ["Au", "4i", 0, 0, 0.3352], ["Au", "4j", 0.5, 0, 0.1739], ["Zn", "4h", 0, 0.2643, 0.5], ["Zn", "8l", 0, 0.2431, 0.1619]], "relaxed_in": "r²SCAN", "before_relaxation": {"source": "a calculated one from the Alexandria database", "space_group": "Immm", "cell": {"a": 4.559, "b": 6.161, "c": 13.64}, "sites": [["Pt", "2a", 0, 0, 0], ["Au", "2d", 0.5, 0, 0.5], ["Au", "4i", 0, 0, 0.3354], ["Au", "4j", 0.5, 0, 0.1744], ["Zn", "4h", 0, 0.265, 0.5], ["Zn", "8l", 0, 0.2425, 0.1617]]}}, "values": {"formation_energy_eV_per_atom": -0.281, "energy_above_hull_meV_per_atom": 18, "cohesive_energy_eV_per_atom": 2.92, "band_gap_eV": 0.0, "states_at_fermi_level_per_eV_per_atom": 0.24, "unenhanced_sommerfeld_coefficient_mJ_per_K2_per_mol_of_atoms": 0.57, "density_g_per_cm3": 14.14, "volume_Å3_per_atom": 15.38, "magnetic_order": "none", "formation_energy_with_spin_orbit_eV_per_atom": -0.279, "band_gap_with_spin_orbit_eV": 0.0, "states_at_fermi_level_with_spin_orbit_per_eV_per_atom": 0.25, "dimensions_of_bonding": 3, "is_polar": false, "nearest_neighbours_Å": {"Pt–Zn": 2.64, "Au–Zn": 2.69}, "neighbours": {"Pt": "8 Zn (4 at 2.64 and 4 at 2.66 Å) and 2 Au at 3.06 Å", "Au1": "8 Zn (4 at 2.69 and 4 at 2.76 Å), 2 Pt at 3.06 Å and 4 Au at 3.15 Å", "Au2": "8 Zn (4 at 2.74, 2 at 2.75 and 2 at 2.77 Å) and 6 Au (2 at 3.06, 2 at 3.12 and 2 at 3.15 Å)", "Au3": "8 Zn (4 at 2.69, 2 at 2.71 and 2 at 2.75 Å) and 4 Au (2 at 3.06 and 2 at 3.12 Å)", "Zn1": "2 Pt at 2.66 Å, 6 Au (4 at 2.75 and 2 at 2.76 Å) and 5 Zn (1 at 2.89 and 4 at 3.13 Å)", "Zn2": "1 Pt at 2.64 Å, 7 Au at 2.69 to 2.77 Å and 4 Zn (1 at 2.98, 2 at 3.13 and 1 at 3.15 Å)"}, "lowest_mixture_of_other_formulas": [{"formula": "AuZn", "space_group": "P2_13", "share_of_atoms": 0.833, "formation_energy_eV_per_atom": -0.232, "structure_is_by_analogy": true}, {"formula": "PtZn", "space_group": "P4/mmm", "share_of_atoms": 0.167, "formation_energy_eV_per_atom": -0.632, "structure_is_from": "the Materials Project"}], "energy_above_that_mixture_meV_per_atom": 18}, "notes_on_the_results": {"notes": ["The AuZn in the mixture lies 10 meV per atom below a measured form, which is in space group Pm-3m (COD 1510322).", "The relaxed crystal is itself among the listed phases, one from Alexandria.", "No lower state came from starting with parallel spins."]}, "run_times": {"relaxation_and_ground_state": ["The learned potential PET-MAD, first guess at the structure, which DFT may not use (12 atoms): 10 s on 4 vCPUs (Intel Xeon).", "r²SCAN single point, 5 runs (12 atoms): from 11 s (200 k-points, light settings) to 29 s (480 k-points) on 4 vCPUs (AMD EPYC), summing to 92 s.", "r²SCAN relaxation, 3 runs (12 atoms): from 9 s (192 k-points, 2 steps) to 28 s (192 k-points, 15 steps) on 16 vCPUs (AMD EPYC), summing to 60 s.", "r²SCAN single point with band energies (12 atoms, 240 k-points, bands at 220 k-points): 17 s on 16 vCPUs (AMD EPYC).", "r²SCAN single point with density of states (12 atoms, 135 k-points, 1,080-point k-mesh for the density of states): 9 s on 16 vCPUs (AMD EPYC).", "r²SCAN+SOC single point with density of states (12 atoms, 135 k-points, 1,080-point k-mesh for the density of states): 47 s on 16 vCPUs (AMD EPYC).", "Together these used 42 vCPU-minutes."]}}